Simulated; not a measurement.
{"formula": "MgCd2UO6", "space_group": "P2_1/c", "property": "spin–orbit splittings at the band edges", "method": {"name": "r²SCAN with spin–orbit coupling", "program": "dft", "known_error": "In our tests on 11 semiconductors with no atom heavier than tellurium, r²SCAN's split-off energies were typically 5% under the measured ones (in Carrier and Wei, arXiv:cond-mat/0403409), while its gaps are usually too narrow, and its spin splittings have had only one test against measurement (Sakano et al., arXiv:1205.3005)."}, "notes": ["The bands, and so the gap, were made self-consistent with spin–orbit coupling, with no atom moved.", "The crystal has an inversion, which with time reversal keeps every level twofold, so no band's spins are split.", "Coordinates of k are in the reciprocal axes of the conventional cell.", "The remaining notes are on the crystal's structure and ground state.", "Where empty 5f levels set the gap, that in r²SCAN can be far narrower than a hybrid functional's, and we haven't tested it against measurement.", "With spin–orbit coupling a gap in r²SCAN is usually too narrow, so it needn't be nearer the real one than the gap without."], "values": {"r²SCAN_gap_without_the_coupling_eV": 1.97, "r²SCAN_gap_with_the_coupling_eV": 1.77, "valence_top_at": "zone-boundary point k = (0.5, 0, 0)", "conduction_bottom_at": "Γ", "valence_spin_splitting_meV": 0, "valence_spin_splitting_coefficient_α_eV_Å": 0, "conduction_spin_splitting_meV": 0, "conduction_spin_splitting_coefficient_α_eV_Å": 0}, "structure": {"cell": {"a": 5.475, "b": 5.66, "c": 9.716, "beta": 124.13}, "sites": [["Mg", "2a", 0, 0, 0], ["Cd", "4e", 0.2401, 0.0484, 0.75], ["U", "2d", 0.5, 0, 0.5], ["O", "4e", 0.1304, 0.1921, 0.4401], ["O", "4e", 0.2526, 0.6945, 0.4383], ["O", "4e", 0.3618, 0.0575, 0.2491]], "relaxed_in": "r²SCAN", "starting_structure": "a calculated one from the Alexandria database"}, "ground_state": {"method": "r²SCAN", "program": "dft", "energy_above_hull_meV_per_atom": 11, "magnetic_order": "none"}, "notes_on_the_results": {"notes": ["Without the coupling, neither edge is a threefold level that lies clear of the other bands, so no split-off energy is given."]}, "run_times": {"this_property": ["r²SCAN+SOC single point with band energies (20 atoms, 36 k-points, with a search for the band edges over many further k-points): 23 s on 16 vCPUs (Intel Xeon)."]}}